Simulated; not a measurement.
{"formula": "MgHg2Te3", "space_group": "Cc", "property": "band gap under pressure", "method": {"name": "r²SCAN+rVV10, from cells of slightly less and more volume with the shape and atoms relaxed, at 0 K", "program": "dft", "known_error": "In our tests of r²SCAN on nine mostly stiff crystals without moments, the gap's dE/d ln V was on average 1.0 eV from the measured one and its dE/dP 7 meV per GPa, though a soft crystal's error per GPa can be many times that."}, "notes": ["The remaining notes are on the crystal's structure and ground state.", "The ground state's two gaps alone don't show whether spin–orbit coupling has inverted the bands.", "Without spin–orbit coupling, a narrow gap in r²SCAN+rVV10 of a compound of Sb, Te, Hg or Tl can be too wide as well as too narrow.", "With spin–orbit coupling a gap in r²SCAN+rVV10 is usually too narrow, unless the bands are inverted, so it needn't be nearer the real one than the gap without."], "caution": "Some of these results are doubtful; see the notes after them.", "structure": {"cell": {"a": 7.952, "b": 13.764, "c": 7.976, "beta": 109.63}, "sites": [["Mg", "4a", 0, 0.0832, 0], ["Hg", "4a", 0.0017, 0.4171, 1.0021], ["Hg", "4a", 0.0029, 0.2491, 0.504], ["Te", "4a", 0.3723, 0.0841, 0.1258], ["Te", "4a", 0.3799, 0.252, 0.6274], ["Te", "4a", 0.3798, 0.4196, 0.1303]], "relaxed_in": "r²SCAN+rVV10", "starting_structure": "a calculated one from the Open Quantum Materials Database"}, "values": {"gap_slope_with_pressure_meV_per_GPa": 75.3, "gap_slope_with_log_volume_eV": -3.11, "least_direct_gap_slope_with_log_volume_eV": -3.11, "hydrostatic_bulk_modulus_GPa": 41.4}, "ground_state": {"method": "r²SCAN+rVV10", "program": "dft", "energy_above_hull_meV_per_atom": 13, "band_gap_eV": 0.67, "band_gap_with_spin_orbit_eV": 0.43, "magnetic_order": "none"}, "notes_on_the_results": {"notes": ["With 2% less and more volume (steps of 0.02 in ln V), and the shape and atoms relaxed, the pressure changes by +0.87 and −0.79 GPa, which is a bulk modulus of 41.4 GPa. Each 1% of volume changes a by 0.34%, b by 0.34% and c by 0.31%, and the angles too.", "The r²SCAN+rVV10 gap changes by +63 meV when squeezed and by −62 meV when stretched, so dE/d ln V is −3.11 eV and dE/dP is 75.3 meV per GPa.", "The gap stays direct, so the least direct gap has nearly the same slope.", "Spin–orbit coupling may invert the bands, and these values, which leave it out, could then be far off."]}, "run_times": {"this_property": ["r²SCAN+rVV10 relaxation in a fixed cell, 7 runs (12 atoms, 96 k-points): from 23 s (1 step) to 59 s (4 steps) on 16 vCPUs (AMD EPYC), summing to 4.7 min.", "r²SCAN+rVV10 single point with band energies, 3 runs (12 atoms, 63 k-points, bands at 48 k-points): 16 to 18 s each on 16 vCPUs (AMD EPYC), summing to 50 s.", "Together these used 88 vCPU-minutes."]}}